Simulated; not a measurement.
{"step": "Al(CH3CH(CH3)O)(C2H5)2* → Al(CH3CH(CH3)O)(C2H5)* + C2H5*", "face": "Al₃Ti(110)", "about": "Part of a network of reactions for the thermal atomic layer deposition of Al3Ti on itself. The slab was cut from the crystal at rev-vdW-DF2's lattice (a = 3.833, c = 8.610 Å), and is 8.1 Å thick, with its lowest 57% of atoms held and Al outermost. In rev-vdW-DF2 it had the lowest surface energy of 23 endings of 9 low-index faces that aren't polar, each in its smallest cell, at chemical potentials midway between those of the film's equilibria with its two neighbouring solids. In rev-vdW-DF2's tests of this slab with Cl, CO and an adatom, a finer k-mesh than the energies' moved an energy of adsorption by up to 0.03 eV (1.9%), a wider cell (where the site was the same) by 0.007 eV (0.5%), and more held layers by 0.07 eV (4.5%), where the percentages are of those energies' mean size.", "method": "Plane-wave PAW DFT in our DFT code. rev-vdW-DF2 made the structures and vibrations, from starts that learned potentials proposed, and r²SCAN+rVV10, optB88-vdW and RPBE are single points on those structures. optB88-vdW is close kin to rev-vdW-DF2, so their agreement shows little, and RPBE has no dispersion, so it binds large fragments too weakly. A star marks what is adsorbed. Each fragment is alone in its cell on a clean face, where a film that grows is crowded and rough. Energies are electronic, with no zero-point energy unless they say so. The slab is Al66Ti18, with its lowest 48 atoms held, in a cell of 1.40 nm² by 25 Å, with a dipole correction. Its k-mesh is 2×2 shifted for structures and 3×3 shifted for energies, which are extrapolated from a Gaussian smearing of 0.2 eV. Each energy had a search for lower electronic states. rev-vdW-DF2's also tested for a magnet, and the other methods have spin only where it found one. Wavenumbers are with the slab held still, so by the reduced mass the stretch of a bond to one of its atoms is too low, by up to about half where that atom is much the lighter. Reactants and products are each at their lowest found, and apart, from runs that aren't among those timed here. Free molecules and solids were relaxed in rev-vdW-DF2 too, in cells and meshes of their own, and each method has one cutoff for them and the slab. Atoms count as bonded within 1.22 times the sum of their covalent radii plus 0.1 Å, and hollows of different stacking aren't told apart.", "search": "The learned potential PET-MAD began 18 scans and 40 guesses with the bonds half made, and refined the lowest, which it also tried at 24 other places. Another learned potential climbed from 32 copies of the lowest tops. DFT tried 2 of the lowest paths, and a lower one may exist. Moves between sites and conformers are taken to be faster than the step. One calculator jumped between all these structures, which is the likely cause of any warning on its trajectory's energy.", "known_errors": ["Against 15 barriers of small molecules on Ru, Rh, Ir and NiAl, derived from measurements (three are those of functionals that match molecular beams, one of them RPBE), the mean absolute error was 0.41 eV (46% of the mean size) in rev-vdW-DF2, 0.50 (55%) in r²SCAN+rVV10, 0.35 (39%) in optB88-vdW and 0.16 (18%) in RPBE. On average rev-vdW-DF2 put the 7 from the gas 0.56 eV (77%) too low, the 5 splittings on the surface 0.29 eV (31%) too low and the 3 recombinations 0.28 eV (22%) too high. In rev-vdW-DF2, 29 differences between them of over 0.2 eV (0.87 on average) were 58% off, and 86% had the right sign. So rev-vdW-DF2 missed our pass mark (0.2 eV and 25%, with differences under 50% off and 85% right in sign). RPBE met it. Trends between faces are barely tested. No measured case had a halogen, a precursor or a large ligand, or was on Mo or a silicide.", "In all 26 whole reactions that were checked against tabulated enthalpies (of metal halides, carbonyls and RuO₄), all four methods put the way from the gaseous precursor to the film too far uphill, by a mean 1.6 to 1.9 eV a molecule (47% to 57% of the mean size). Their spread doesn't show this error, and how it's shared among the steps is unknown.", "A random 162 steps were searched again on PET-MAD alone, about three times as hard and from another seed. In rev-vdW-DF2 its top was over 0.1 eV lower (about 14% of a typical barrier) in 24, and that much higher in 11. Only 10 of the lower ones were converged saddles that lead to the products, and those were at most 0.5 eV lower.", "As a test of the program alone, VASP made r²SCAN+rVV10 single points on the same structures for 1099 steps of smaller fragments without spin. Its barriers differed from our DFT code's by a mean 0.004 eV (0.6% of their mean size), and by at most 0.03."], "outcome": "On the lowest proposed path DFT found no saddle, and its start relaxed straight to the products. The top is no stationary point: DFT relaxed it with its reacting coordinates held where PET-MAD's path was highest, and with springs on any other bond within the adsorbate that was about to part.", "top_above_the_free_molecule_eV": {"rev-vdW-DF2": -1.97, "r²SCAN+rVV10": -2.17, "optB88-vdW": -2.01, "RPBE": -0.42, "range": "1.75 eV, 107% of their mean size (0.20 eV without RPBE)", "signs": "agree"}, "rates": {"about": "By transition-state theory, at kT/h over the highest in free energy of the top and the two sides, with no tunnelling, diffusion or count of equivalent paths. Where two fragments meet, a constant is per site, and is to be multiplied by both coverages. The adsorbate's atoms vibrate harmonically on a rigid slab, with imaginary modes and those under 50 cm⁻¹ raised to that, which understates the entropy of what is loosely bound.", "°C": [200, 300, 400], "backward": {"rev-vdW-DF2_zero_point_change_to_the_top_eV": -0.01, "rev-vdW-DF2_prefactor_over_the_top_at_300_°C_per_s": "2.4e+11", "log10_rate_constant_per_s": {"rev-vdW-DF2": [10.1, 10.3, 10.5], "r²SCAN+rVV10": [10.9, 11.0, 11.0], "optB88-vdW": [10.0, 10.3, 10.4], "RPBE": [6.9, 7.7, 8.2], "range": [4.0, 3.3, 2.8], "range_without_RPBE": [0.9, 0.7, 0.6]}}}, "in_rev-vdW-DF2": {"apart": {"Al(CH3CH(CH3)O)(C2H5)*": "Al to 4 Al and 1 Ti; O to 1 Al", "C2H5*": "C to 1 Al"}, "along_the_path": {"top": {"eV_against_the_top_on_the_structures_mesh": 0.0, "parting_Al1–C9_Å": 2.35, "bonded": "Al to 4 Al and 1 Ti; C to 1 Al; O to 1 Al"}, "after": {"eV_against_the_top_on_the_structures_mesh": -0.18, "parting_Al1–C9_Å": 3.28, "bonded": "Al to 4 Al and 1 Ti; C to 1 Al; O to 1 Al"}}, "at_the_top": {"bonds_to_the_slab_Å": {"Al1–Al(s)": [2.7, 2.85, 3.09, 3.11], "Al1–Ti(s)": [2.83], "C9–Al(s)": [2.17], "O26–Al(s)": [1.89]}, "own_bonds_Å": {"Al1–C2": 2.0, "C2–C5": 1.53, "Al1–C9": 2.35, "C9–C12": 1.53, "C16–C20": 1.52, "C20–C22": 1.52, "Al1–O26": 1.9, "C20–O26": 1.47}, "bader_charge_e": -1.02, "bader_charges_e": {"Al1": 1.52, "C2": -0.62, "C5": 0.02, "C9": -0.81, "C12": 0.03, "C16": 0.01, "C20": 0.46, "C22": 0.01, "O26": -1.45}, "work_function_eV": {"clean": 4.3, "with_it": 3.78}, "d_band_centre_of_the_bonded_atoms_when_clean_eV": 1.23, "largest_move_of_a_slab_atom_Å": 0.23, "wavenumbers_cm-1": "18i 41 58 73 81 90 103 111 118 132 142 157 186 208 228 237 244 266 274 325 353 386 404 428 474 542 573 602 805 877 899 903 904 912 935 941 980 999 1087 1119 1157 1163 1170 1198 1219 1314 1328 1347 1356 1360 1363 1374 1393 1424 1425 1430 1432 1438 1442 1450 1451 2842 2871 2893 2901 2906 2921 2924 2927 2939 2948 2953 2958 2989 2997 3006 3013 3016", "structure_Å": "Al1 0.00 0.00 1.54; C2 1.30 -0.20 3.05; H3 1.69 -1.23 2.99; H4 0.72 -0.15 3.99; C5 2.49 0.77 3.14; H6 3.17 0.63 2.28; H7 3.09 0.61 4.05; H8 2.18 1.82 3.14; C9 -1.14 1.89 2.37; H10 -0.24 1.85 3.00; H11 -1.22 2.98 2.19; C12 -2.37 1.45 3.18; H13 -2.21 0.48 3.67; H14 -3.26 1.32 2.53; H15 -2.64 2.18 3.96; C16 -2.93 -2.39 3.32; H17 -3.13 -2.78 4.33; H18 -3.51 -1.47 3.18; H19 -3.28 -3.15 2.60; C20 -1.44 -2.14 3.16; H21 -1.10 -1.45 3.95; C22 -0.62 -3.42 3.23; H23 -0.79 -3.93 4.19; H24 -0.93 -4.11 2.42; H25 0.45 -3.22 3.12; O26 -1.18 -1.45 1.89; Ti(s) 0.20 -0.04 -1.28; Al(s) -1.23 -2.15 0.14; Al(s) 1.57 2.10 -0.08; Al(s) 1.55 -2.16 -0.07; Al(s) -1.19 2.03 0.20"}}, "notes": ["Al(CH3CH(CH3)O)(C2H5)2* has no energy, as it relaxed to Al(CH3CH(CH3)O)(C2H5)* + C2H5*.", "Another path has a saddle in rev-vdW-DF2, at +0.44 eV from this top.", "No barrier was sought between the gas and its adsorbed state."], "run_times": ["a search for a fragment's poses with the learned potential PET-MAD (110 atoms): 1,156 s on 16 vCPUs (AMD EPYC).", "a search for a step's saddles with the learned potential PET-MAD (110 atoms): 1,162 s on 16 vCPUs (Intel Xeon).", "rev-vdW-DF2 search for a saddle and its ends in our DFT code, with the learned potential PET-MAD choosing the steps (110 atoms): 1,303 s on 16 vCPUs (Intel Xeon).", "rev-vdW-DF2 relaxation of a slab in our DFT code (84 atoms): 22 s on 16 vCPUs (AMD EPYC).", "rev-vdW-DF2 single point on a slab in our DFT code, with a search for lower electronic states, 3 runs (84 to 110 atoms): 16 to 262 s each on 16 vCPUs (AMD EPYC).", "r²SCAN+rVV10 single point on a slab in our DFT code, with a search for lower electronic states, 2 runs (84 to 110 atoms): 87 to 141 s each on 16 vCPUs (AMD EPYC).", "optB88-vdW single point on a slab in our DFT code, with a search for lower electronic states, 2 runs (84 to 110 atoms): 23 to 42 s each on 16 vCPUs (AMD EPYC).", "RPBE single point on a slab in our DFT code, with a search for lower electronic states, 2 runs (84 to 110 atoms): 21 to 32 s each on 16 vCPUs (AMD EPYC).", "searches for saddles and their ends with a learned potential, and not DFT (110 atoms): 11 s on one shared H100.", "rev-vdW-DF2 force constants of an adsorbate by finite differences in our DFT code, 5 runs (110 atoms): 374 to 652 s each on 16 vCPUs (AMD EPYC, Intel Xeon)."]}